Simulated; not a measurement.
{"formula": "PdAu3", "space_group": "Pm-3m", "property": "relaxed structure and ground state", "method": {"name": "PBE0", "program": "dft", "in_general": "The crystal is relaxed with density functional theory in a plane-wave PAW code, using PBE0, a hybrid functional with a quarter of exact exchange, with spin. DFT starts from a learned potential's guess (PET-MAD or PET-OMat) where that lies near the starting structure, and from the starting structure too where the guess goes far. A few collinear magnetic orders are tried wherever a moment survives, and the relaxation keeps the starting symmetry unless such an order lowers it. All this is at 0 K, for perfectly ordered crystals, without zero-point energy, spin–orbit coupling, a Hubbard U or long-range dispersion forces. Here r²SCAN relaxes each crystal first and searches its magnetic orders. PBE0 then relaxes it again on a coarser k-mesh, and its energy is corrected to the usual mesh by the change that r²SCAN shows between the two. In HSE06, where we tested it, that leaves an error of about 2 meV per atom in an insulator, and up to 20 in a metal. Where both functionals give a crystal no moments and a gap of over 0.15 eV, and r²SCAN shows that the coarser mesh displaces its structure, that is corrected in the same way.", "caveats": ["It usually exists as a random alloy. This is an ordered model of it, of the Cu₃Au type."]}, "notes": ["PBE0 began from r²SCAN's result, and ran on a coarser k-mesh. Its energy is corrected to the usual mesh by the change that r²SCAN shows between the two, which in a metal leaves it uncertain by 5 to 20 meV per atom."], "values": {"volume_Å3_per_atom": 16.92, "density_g_per_cm3": 17.11, "formation_energy_eV_per_atom": -0.102, "band_gap_eV": 0.0, "magnetic_order": "none"}, "structure": {"cell": {"a": 4.075}, "sites": [["Pd", "1a", 0, 0, 0], ["Au", "3c", 0, 0.5, 0.5]], "relaxed_in": "PBE0", "starting_structure": "a calculated one from the Materials Project", "before_relaxation": {"space_group": "Pm-3m", "cell": {"a": 4.071}, "sites": [["Pd", "1a", 0, 0, 0], ["Au", "3c", 0, 0.5, 0.5]]}}, "notes_on_the_results": {"notes": ["Relaxed PdAu₃: space group Pm-3m, 4 atoms in the primitive cell, 16.92 Å³ per atom, 17.11 g/cm³", "Neighbours: Pd has 12 Au at 2.88 Å [cuboctahedron]. Au has 4 Pd at 2.88 Å and 8 Au at 2.88 Å [cuboctahedron].", "Formation energy: −0.102 eV per atom, from fcc Pd (space group Fm-3m, ferromagnetic in the lowest state that our search found in PBE0, unlike the real metal) and fcc Au (space group Fm-3m).", "Magnetism: no moments. No lower state with moments came from a search in r²SCAN, or from a start with high spins in PBE0.", "r²SCAN had relaxed the crystal to 16.82 Å³ per atom.", "Band gap (PBE0): none, so it is a metal."]}, "run_times": {"this_calculation": ["The learned potential PET-MAD, first guess at the structure, which DFT may not use (4 atoms): 17 s on 4 vCPUs (AMD EPYC).", "r²SCAN single point, 6 runs (4 atoms): from 3 s (128 k-points, spin-polarised) to 5 s (3,456 k-points) on 4 vCPUs (AMD EPYC), summing to 20 s.", "r²SCAN relaxation, 2 runs (4 atoms): 4 s (9×9×9 k-mesh, 5 steps) and 7 s (3,456 k-points, 4 steps) on 4 vCPUs (AMD EPYC).", "PBE0 single point, 3 runs (4 atoms, 500 k-points): from 46 s (spin-polarised) to 61 s on 16 vCPUs, summing to 2.8 min.", "PBE0 relaxation (4 atoms, 500 k-points, 4 steps): 98 s on 16 vCPUs (Intel Xeon).", "Together these used 73 vCPU-minutes."]}}